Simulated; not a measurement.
{"formula": "AuSbS3", "space_group": "P2_1/c", "property": "Mössbauer parameters", "of": {"nucleus": "121Sb"}, "method": {"name": "r²SCAN+rVV10", "program": "dft", "known_error": "In our tests its isomer shifts missed 16 measured ones by 0.5 mm/s on average, and its quadrupole couplings missed 83 measured ones of various elements, three of them Sb's, by 10% in the median."}, "notes": ["The parameters are for atoms at rest. Velocities are for the γ ray of 37.13 keV. The coupling is eQVzz, for the ground level's tabulated quadrupole moment Q of −543 mb (Stone, IAEA, INDC(NDS)-0833, 2021).", "The isomer shift is against InSb, from the density at the nucleus by a straight line that is fitted to the measured shifts of 16 sites. In our tests that line put InSb itself at +0.47 mm/s, and not at zero. How well it ranks similar crystals hasn't been tested.", "Spin–orbit coupling is left out, which can move the gradients at and beside Au and Sb. In our tests it moved some heavy elements' by next to nothing, and Bi's in Bi₂Se₃ by over half.", "The remaining notes are on the crystal's structure and ground state.", "Without spin–orbit coupling, a narrow gap in r²SCAN+rVV10 of a compound of Sb, Te, Hg or Tl can be too wide as well as too narrow."], "values": {"sites": {"Sb": {"isomer_shift_mm_per_s": -4.64, "quadrupole_coupling_mm_per_s": 13.17, "Vzz_1e21_V_per_m2": -30.0, "asymmetry": 0.19, "Vzz_axis": "at 48° to its shortest bond (to S)"}}}, "structure": {"cell": {"a": 8.609, "b": 6.119, "c": 11.309, "beta": 119.13}, "sites": [["Au", "4e", 0.0942, 0.229, 0.1038], ["Sb", "4e", 0.2785, 0.7225, 0.2757], ["S", "4e", 0.0126, 0.0321, 0.3298], ["S", "4e", 0.1989, 0.5964, 0.5476], ["S", "4e", 0.38, 0.1412, 0.7508]], "relaxed_in": "r²SCAN+rVV10", "starting_structure": "a calculated one from the Alexandria database"}, "ground_state": {"method": "r²SCAN+rVV10", "program": "dft", "energy_above_hull_meV_per_atom": 88, "magnetic_order": "none"}, "notes_on_the_results": {"notes": ["By Löwdin's projections, Sb's valence shell holds 1.82 s and 2.41 p electrons, of which the p orbital along the axis of Vzz holds 0.98 electrons, and the two across it 0.72 each on average. These counts move charge from anions to cations, so they compare only between sites with like neighbours, and to about 0.03 electron. In our tests such counts followed large changes of a gradient, but not always those of about 10%. In a few test crystals an s electron was worth about −19 mm/s of shift, and a p electron +1."]}, "run_times": {"this_property": ["r²SCAN+rVV10 single point with electric field gradients (20 atoms, 72 k-points): 15 s on 16 vCPUs (AMD EPYC).", "r²SCAN+rVV10 single point (20 atoms, 72 k-points): 20 s on 16 vCPUs (AMD EPYC).", "Together these used 9.3 vCPU-minutes."]}}